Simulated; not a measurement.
{"formula": "Cu2HgGeTe2Se2", "space_group": "C2", "property": "point defect", "of": {"defect": "Cu vacancy"}, "method": {"name": "r²SCAN+rVV10 supercell at one k-point, searched from several starting structures in PBEsol, corrected for its size, and set against HSE06's band edges", "program": "VASP 6.6.1, with our DFT code for the band edges and the permittivity, and pydefect 0.10.1 for the correction", "known_error": "This sort of defect wasn't checked systematically, but donors' levels deeper than 0.1 eV were 0.4 eV from measured ones on average, and anion vacancies' 0.6 eV; formation energies were 0.5 eV off for Schottky and Frenkel pairs, nearly all in halides, and a like calculation of neutral oxygen vacancies was 0.8 eV off; those tests had no host whose gap r²SCAN closes."}, "notes": ["Charges from +1 to −1 were calculated, in a supercell of 48 atoms whose images lie 11.1 Å apart. There, at one mean-value k-point, away from Γ, VASP relaxed six defect structures with PBEsol, and then, with r²SCAN+rVV10, the best at each charge that the defect held. A relaxation stops, often at its first step in the second functional, once it is predicted to gain under 4 meV more in the first or 8 meV in the second, and that gain is counted. One that runs out of steps may have up to 50 meV left. The size correction (after Kumagai and Oba) uses a static permittivity of 16.2 to 19.0 by axis, from our DFT code's perturbation theory with r²SCAN. That functional gives this crystal next to no gap, so the permittivity is a rough one, from a coarse k-mesh that avoids the points of high symmetry.", "The remaining notes are on the crystal's structure and ground state.", "r²SCAN+rVV10 puts Cu's and Ag's filled d levels too high, so such a compound's gap is typically 0.6 to 1.1 eV too narrow, and can close."], "caution": "Some of these results are doubtful; see the notes after them.", "structure": {"cell": {"a": 12.838, "b": 5.965, "c": 5.95, "beta": 116.75}, "sites": [["Cu", "4c", 0.2498, 0, 0.2773], ["Hg", "2a", 0, 0.5035, 0], ["Ge", "2b", 0, 0.0315, 0.5], ["Te", "4c", 0.1416, 0.7773, 0.8699], ["Se", "4c", 0.134, 0.2424, 0.3976]], "relaxed_in": "r²SCAN+rVV10", "starting_structure": "a calculated one from the Open Quantum Materials Database"}, "values": {"host_band_gap_eV": 0.42, "stable_charges": [0, -1], "transition_levels": [{"charges": "0/-1", "above_valence_band_eV": 0.06, "below_conduction_band_eV": 0.36, "kind": "shallow acceptor"}], "formation_energy_with_fermi_level_at_valence_band_top_eV": {"0": 0.33, "-1": 0.39}, "formation_energy_with_fermi_level_in_mid_gap_eV": 0.18, "growth_for_these_energies": {"favours_the_defect": "most", "chemical_potentials_from_elements_at_0_K_eV": {"Cu": -0.15}, "in_equilibrium_with": ["the phases into which the crystal would decompose, in its place", "solid GeTe from Alexandria", "solid HgTe from the Materials Project", "solid Cu₃GeTe₄ (structure by analogy)", "solid Hg₂GeTe₄ (structure by analogy)"]}, "opposite_growth": {"chemical_potentials_from_elements_at_0_K_eV": {"Cu": -0.13}, "in_equilibrium_with": ["the phases into which the crystal would decompose, in its place", "elemental Ge", "solid GeTe from Alexandria", "solid Cu₃GeTe₄ (structure by analogy)"], "adds_to_formation_energy_eV": 0.02}}, "ground_state": {"method": "r²SCAN+rVV10", "program": "our DFT code", "energy_above_hull_meV_per_atom": 20, "magnetic_order": "none"}, "notes_on_the_results": {"notes": ["Aligned by the mean electrostatic potential, HSE06's valence-band top lies 0.41 eV below r²SCAN+rVV10's, and its conduction-band bottom 0.01 eV above r²SCAN+rVV10's, whose gap is 0.01 eV with the supercell's settings. Since its bands meet or nearly do, r²SCAN+rVV10's edges needn't be the same states as HSE06's, so whatever rests on them is rough. Spin–orbit coupling is left out, and may narrow that gap by up to a few tenths of an eV. Unless it is said below, a deep level stays put while those edges move, so its depth changes by that edge's shift.", "The level (0/−1) is shallow: no deeper state of its hole was found by a search that began in PBEsol, and a hydrogen-like model with a calculated band mass of 1.4 free-electron masses binds it by roughly 0.062 eV.", "At a charge of −1, its 2 nearest Se (at first 2.40 Å away) move about 0.1 Å inwards, and its 2 nearest Te (at first 2.56 Å away) move about 0.2 Å inwards.", "These energies put the crystal 20 meV per atom above its competing phases of other formulas, which is within the functional's error, so it is taken as level with them, which narrows the chemical potentials' range or fixes them.", "With the Fermi level less than 0.03 eV below the conduction-band bottom its energy is below zero, so it would form until it had pushed the Fermi level back.", "With so narrow a gap in r²SCAN the bands are far from parabolic, so the band mass is rough, and so is a shallow level's depth."]}, "run_times": {"this_property": ["Our DFT code, r²SCAN single point (8 atoms, 48 k-points): 11 s on 4 vCPUs (AMD EPYC).", "Our DFT code, r²SCAN single point (8 atoms, 432 k-points): 17 s on 16 vCPUs (AMD EPYC).", "Our DFT code, r²SCAN single point with band energies (8 atoms, 216 k-points, bands at 282 k-points): 35 s on 16 vCPUs (AMD EPYC).", "Our DFT code, r²SCAN single point with band energies, 3 runs (8 atoms): from 13 s (5×5×5 k-mesh, bands at 4 k-points) to 29 s (216 k-points, bands at 15 k-points) on 4 vCPUs (AMD EPYC), summing to 69 s.", "Our DFT code, HSE06 single point with band energies, 2 runs (8 atoms, 75 k-points): 2.3 min (bands at 2 k-points) and 2.4 min (bands at 5 k-points) on 16 vCPUs (AMD EPYC).", "Our DFT code, HSE06 single point (8 atoms, 75 k-points): 1.8 min on 16 vCPUs (AMD EPYC).", "Our DFT code, r²SCAN DFPT permittivity and Born charges with their ground state (8 atoms, 42 k-points): 3.1 min on 16 vCPUs (AMD EPYC).", "Our DFT code, r²SCAN DFPT Γ-point phonons with their ground state (8 atoms, 42 k-points): 14 min on 16 vCPUs (AMD EPYC).", "pydefect, finite-size charge corrections, 5 runs: 2 to 3 s each on 4 vCPUs (Intel Xeon), summing to 13 s.", "Its runs, timed or not, include those on the perfect crystal, and any on an element, but not those behind its hull of competing phases."]}}